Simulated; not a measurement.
{"formula": "Na3MoO4Cl", "space_group": "P4/nmm", "property": "relaxed structure and ground state", "method": {"name": "PBE", "program": "VASP 6.6.1", "in_general": "The crystal is relaxed with density functional theory in VASP, a plane-wave PAW code, using PBE, a GGA functional, with spin. DFT starts from a learned potential's guess (PET-MAD or PET-OMat) where that lies near the starting structure, and from the starting structure too where the guess goes far. A few collinear magnetic orders are tried wherever a moment survives, and the relaxation keeps the starting symmetry unless such an order lowers it. All this is at 0 K, for perfectly ordered crystals, without zero-point energy, spin–orbit coupling, a Hubbard U or long-range dispersion forces. VASP gives the energies, forces and stresses, and our own optimiser moves the atoms and the cell, with the stress corrected for the finite cutoff."}, "structure": {"origin_choice": 2, "cell": {"a": 7.593, "c": 5.402}, "sites": [["Na", "2c", 0.25, 0.25, 0.3651], ["Na", "4d", 0, 0, 0], ["Mo", "2b", 0.75, 0.25, 0.5], ["O", "8i", 0.25, 0.5619, 0.3024], ["Cl", "2c", 0.25, 0.25, 0.8499]], "relaxed_in": "PBE", "starting_structure": "a measured one from the Crystallography Open Database", "before_relaxation": {"space_group": "P4/nmm", "origin_choice": 2, "cell": {"a": 7.494, "c": 5.341}, "sites": [["Na", "2c", 0.25, 0.25, 0.3642], ["Na", "4d", 0, 0, 0], ["Mo", "2b", 0.75, 0.25, 0.5], ["O", "8i", 0.25, 0.5616, 0.3025], ["Cl", "2c", 0.25, 0.25, 0.8478]]}}, "values": {"volume_Å3_per_atom": 17.3, "density_g_per_cm3": 2.82, "formation_energy_eV_per_atom": -2.042, "band_gap_eV": 4.31, "least_direct_gap_eV": 4.33, "magnetic_order": "none"}, "measured": ["Measured at an unlisted temperature: a = 7.494 Å and c = 5.341 Å (Han et al., Journal of Solid State Chemistry, 2016; COD 1561543). The relaxed volume is 3.8% larger. In the measured cell, the relaxed fractional coordinates put every atom within 0.02 Å of its measured place."], "notes_on_the_results": {"notes": ["Relaxed Na₃MoO₄Cl: space group P4/nmm, 18 atoms in the primitive cell, 17.30 Å³ per atom, 2.82 g/cm³", "Neighbours: Na1 has 4 O at 2.39 Å and 2 Cl at 2.62 and 2.78 Å [NaO₄Cl₂ octahedron, angles 82 to 98°]. Na2 has 4 O at 2.55 Å and 2 Cl at 2.80 Å [NaO₄Cl₂ octahedron, angles 79 to 101°]. Mo has 4 O at 1.78 Å [MoO₄ tetrahedron]. O has 1 Mo at 1.78 Å and 3 Na (1 at 2.39 and 2 at 2.55 Å). Cl has 6 Na (1 at 2.62, 1 at 2.78 and 4 at 2.80 Å). The shortest Na–Na distance is 3.33 Å and Na–Mo 3.81 Å.", "Formation energy: −2.042 eV per atom, from bcc Na (space group Im-3m), bcc Mo (space group Im-3m), O₂ molecules and Cl₂ molecules.", "Magnetism: no moments survive from a start with parallel spins.", "Band gap (PBE): 4.31 eV, indirect, from A to Γ. The least direct gap is 4.33 eV, at Γ."]}, "run_times": {"this_calculation": ["VASP, PBE single point, 2 runs (18 atoms): 28 s (72 k-points) and 41 s (16 k-points, spin-polarised, light settings) on 32 vCPUs (AMD EPYC).", "The learned potential PET-OMat, finite-difference Hessian to precondition DFT's relaxation (18 atoms): 10 s on 4 vCPUs (AMD EPYC).", "VASP, PBE relaxation (18 atoms, 16 k-points, 3 steps): 69 s on 32 vCPUs (AMD EPYC).", "VASP, PBE single point with band energies (18 atoms, 45 k-points, bands at 62 k-points): 77 s on 32 vCPUs (AMD EPYC).", "Together these used 1.9 vCPU-hours."]}}